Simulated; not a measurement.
{"what": "the S 2p, Al 2p, In 3d and O 1s XPS lines at a defect", "defect": "a vacancy of O", "passivant": "S", "place": "0.4 Å into the amorphous Al₂O₃ from interface 2, amorphous InGaZnO₄ over amorphous Al₂O₃", "stack": "amorphous Al₂O₃ on amorphous InGaZnO₄", "series": ["XPS lines: the passivants of one O vacancy (at O214, a vacancy of O) in a stack of amorphous Al₂O₃ on amorphous InGaZnO₄, by the passivant"], "model": "The clean cell has 270 atoms and is 11.0 × 11.0 Å in the plane. It repeats 14 Å of amorphous InGaZnO₄ and 11 Å of amorphous Al₂O₃, with no vacuum. The periodic stack has 14 Å of amorphous InGaZnO₄ and 11 Å of amorphous Al₂O₃, with two abrupt interfaces and no hydrogen. Both glasses were melted and quenched together, with walls to keep their cations from mixing, on the learned potential NEP89, and then annealed on the learned potential PET-MAD, while a restraint kept the layers from polarising along the normal. This one was chosen from 8 that r²SCAN relaxed, by their energies, gaps, built-in fields and odd coordinations. r²SCAN aged it by keeping whichever of 630 local disturbances lowered it, and relaxed its atoms and its period at a fixed area. The disorder of so small a cell leaves a built-in field of about 0.4 V/nm in the amorphous InGaZnO₄, in r²SCAN. It is one model of many possible local structures.", "method": "XPS binding energies by ΔSCF in VASP 6.6.1, with plane waves to 420 eV and PAW potentials, in the screened hybrid HSE06, the meta-GGA r²SCAN and the GGA PBEsol, each self-consistent. A binding energy is the total energy with one core electron taken from one atom, less the ground state's, with the atoms held. The valence electrons relax about the hole. The hole is spherical and has no spin, and the other core electrons are frozen, so there are no multiplets, spin–orbit splittings, satellites or widths. The structures were relaxed beforehand in our DFT code's HSE06. The runs have the one k-point (¼, ¼, ¼). The electron leaves the cell, and the hole's periodic images are removed by this study's own solution of Komsa and Pasquarello's model, with the layers' calculated optical permittivities. That leaves a lone hole at its nearest interface, with the thick layer on each side going on for ever, and with any layer of under 8.5 Å between them as it is. No layer has free carriers. The defect has the lowest form that a search found near its site, from starts that were built by rule or proposed by learned potentials. It's named as it was built, and its bonds show what it became. Only a few of the added and near atoms have a hole. Most near ones were picked for a bond to an added atom or for the largest change of their potential in our DFT code, so they aren't typical. Each charge has the spin that a search for lower electronic states found in our DFT code, and keeps it with the hole. Of the charges that stayed at the defect, those given are up to three that HSE06 has lowest as the Fermi level crosses the upper half of the gap of amorphous InGaZnO₄, with the one at its top, and the neutral one of a bare O vacancy. None under −4 was tried, and those over +4 only for some impurities and added protons. The defect's own images are removed by that model too, with static permittivities, and its cell is lined up with the clean stack at the far atoms. The PAW files are Al_GW, Ga_d, In_d, O, S_GW and Zn. VASP's warning from BRMIX comes once, as a charged cell's run starts from neutral atoms' densities, and is harmless there. Where mixing didn't settle, a run went on by direct minimisation, and any error from FEXCP is that first try's.", "known_errors": "Against measurements, this study's HSE06 values (r²SCAN's at metals) were off on average by 0.32 eV (28.4%) in 55 shifts of atoms at interfaces or defects (with the right sign in 50 of the 51 of 0.3 eV or more), 0.33 eV (12.1%) in 16 shifts between layers (with the right sign in 16 of the 16 of 0.3 eV or more) and 0.42 eV (42% of a typical shift of 1 eV) in 38 lines counted from another element's or from a metal's Fermi level. Our marks are 25% with nine right signs in ten for each of the first two groups, and 0.5 eV for the third. By those, the first misses. Without GeO₂'s values, whose miss led us to change Ge's PAW file, the first group was 0.29 eV (26.6%) off, and the first misses. 49 more measured values have no calculated one. A measured peak's assignment to a bonding is itself often inferred, and some were measured on another shell, as Ga's and Ge's 3d. Of the shifts in the first two groups, In's 2 were 0.20 eV (41%) off, too small; O's 12 were 0.50 eV (32.1%) off. As a test of the frozen core, HSE06's shifts between gas molecules were set against all-electron ΔSCF in PySCF: S 2p was, on average over 2 shifts, 0.52 eV (7%) too large; Al 2p was, on average over 2 shifts, 0.15 eV (12%) off; In 3d was, in one shift, within 0.01 eV (1%); O 1s was, on average over 15 shifts, 0.02 eV (1%) off. In r²SCAN, a cell of twice the area moved six shifts in three clean stacks by up to 0.04 eV (4% of a shift of 1 eV), and a 4 × 4 mesh of k-points by up to 0.01. A shift between two layers includes this model's interface dipole. Its error can only be judged from the band offsets, which have the functional's own error too. In our DFT code's HSE06 its barrier for holes from amorphous InGaZnO₄ into amorphous Al₂O₃, as a mean over its interfaces, is 1.21 eV (127%) under one laboratory's measurement, and has the opposite sign, so which side's band edge is the higher is probably wrong here. Over this study's defects the size checks average 0.02, 0.03 and 0.07 eV at charges 0, ±1 and ±2 (about 9, 3 and 6% of the initial-state changes), though far-reaching forms have none. At ±3 and ±4, where few have one, the correction for the defect's images averages 0.4 eV (25%). No higher charge has one, so those are the least sure. ", "notes": ["With the defect in charge +6, the vacancy has moved or spread from the site that is named; O93 lies 2.6 Å from its own site in the clean stack; S271 lies 2.0 Å from the site of O214, on which it was put; 40 bonds beyond the defect's own atoms have formed or broken, so the changes include a rearrangement of the stack; the far atoms' levels scatter by up to 0.19 eV about the model of its charge (19% of a shift of 1 eV), so the correction and line-up that all its values share are less sure. ", "With the defect in charge +2, the vacancy has moved or spread from the site that is named; O93 lies 2.5 Å from its own site in the clean stack; S271 lies 2.3 Å from the site of O214, on which it was put; 19 bonds beyond the defect's own atoms have formed or broken, so the changes include a rearrangement of the stack.", "With the defect in charge 0, 15 bonds beyond the defect's own atoms have formed or broken, so the changes include a rearrangement of the stack.", "A hole and its periodic images can pull an empty level under the filled ones, and the lowest state then has electrons in that level, which sudden photoemission need not put there. Where that happened or was likely, or the run didn't settle, the value is instead that of the state which direct minimisation reaches from the ground state's orbitals, with no empty bands, of which VASP warns. That is so in PBEsol for In28 in charge +6."], "conventions": "A shift is positive where the binding energy is higher, and counts from a layer's mean line in the clean stack: Al 2p and O 1s from that of the amorphous Al₂O₃ and In 3d and O 1s from that of the amorphous InGaZnO₄. A mean line is that of the layer's regular inner atoms, with their mean initial state and the mean screening of up to three of them. A shift's initial-state part is that of the core's Kohn–Sham level in the ground state, and its final-state part is the rest, which comes from how the hole is screened. Where both layers have an element, each atom's shift counts from the layer in which it lies. No shift between the two layers is given, since this model's interface dipole is probably far from a real stack's. Each binding energy is calculated as a difference from the same line in a gas, and put on an absolute scale by the measured S 2p₃/₂ at 170.2 eV in H₂S (as given in Jolly, Lawrence Berkeley Laboratory report LBL-2565, 1974), Al 2p at 79.33 eV in Al(C₅H₇O₂)₃ (as given in Schaaf, Lawrence Berkeley Laboratory preprint LBL-4176, 1975, on an old scale that is probably about 0.2 eV low) and O 1s at 539.9 eV in H₂O (as given in Huang, J. Chem. Theory Comput., 20, 7990, 2024). A shift uses no measured value. The valence edge of amorphous InGaZnO₄ is its bulk's, at the layer's middle in the clean stack, in each functional's own bands, and a crystal's includes spin–orbit coupling. Its distance from this cell's last filled level is our DFT code's, with r²SCAN's for PBEsol. A measurement from the Fermi level is higher by that level's height over the edge. An IAO charge is an atom's charge in our DFT code's intrinsic atomic orbitals, in HSE06, without the hole. Atoms keep their numbers in the clean stack. A depth counts from the plane that divides two layers, which an interface's own atoms can lie on either side of. Interface 1 is amorphous InGaZnO₄ under amorphous Al₂O₃. Interface 2 is amorphous InGaZnO₄ over amorphous Al₂O₃. Added atoms follow the last. A change is an atom's binding energy with the defect, less its own in the clean stack. Places in Å count from the defect's centre, with z across the layers. In the model of the images the defect is three Gaussian charges of either sign, at that centre and 4 Å above and below it, which add up to its own and are fitted to the far atoms' levels.", "mean_lines_of_the_clean_stack": [{"line": "In 3d", "layer": "amorphous InGaZnO₄", "inner_atoms": 13, "of_which_a_hole_counts_in_the_mean": 3, "shift_eV": "the zero", "In 3d binding energy from the valence edge of amorphous InGaZnO₄, less that of gaseous InCl₃ from the vacuum, eV": {"HSE06": -11.09, "r²SCAN": -10.32, "PBEsol": -10.08}, "standard_deviation_of_their_initial_state_shifts_in_PBEsol_eV": 0.17, "slope_of_the_layer's_initial_state_shifts_along_z_in_PBEsol_eV_per_nm": -0.08, "part of the line that is screening by the other layers, in the continuum model, eV": 0.02}, {"line": "O 1s", "layer": "amorphous InGaZnO₄", "inner_atoms": 45, "of_which_a_hole_counts_in_the_mean": 3, "shift_eV": "the zero", "O 1s binding energy from the valence edge of amorphous InGaZnO₄, eV": {"HSE06": 527.74, "r²SCAN": 528.57, "PBEsol": 528.93}, "standard_deviation_of_their_initial_state_shifts_in_PBEsol_eV": 0.34, "slope_of_the_layer's_initial_state_shifts_along_z_in_PBEsol_eV_per_nm": -0.08, "part of the line that is screening by the other layers, in the continuum model, eV": 0.02}, {"line": "Al 2p", "layer": "amorphous Al₂O₃", "inner_atoms": 25, "of_which_a_hole_counts_in_the_mean": 3, "shift_eV": "the zero", "Al 2p binding energy on a scale that puts the mean O 1s line of the amorphous Al₂O₃ at 531 eV, eV": {"HSE06": 74.56, "r²SCAN": 74.51, "PBEsol": 74.42}, "standard_deviation_of_their_initial_state_shifts_in_PBEsol_eV": 0.38, "slope_of_the_layer's_initial_state_shifts_along_z_in_PBEsol_eV_per_nm": 0.22, "part of the line that is screening by the other layers, in the continuum model, eV": -0.04}, {"line": "O 1s", "layer": "amorphous Al₂O₃", "inner_atoms": 40, "of_which_a_hole_counts_in_the_mean": 3, "shift_eV": "the zero", "standard_deviation_of_their_initial_state_shifts_in_PBEsol_eV": 0.42, "slope_of_the_layer's_initial_state_shifts_along_z_in_PBEsol_eV_per_nm": 0.22, "part of the line that is screening by the other layers, in the continuum model, eV": -0.05}], "the_same_atoms_in_the_clean_stack": [{"atom": "Al177", "place": "1.9 Å into the amorphous Al₂O₃ from interface 2", "bonds_angstrom": {"O222": 1.739, "O194": 1.777, "O214": 1.777, "O267": 1.802}, "iao_charge": 1.36, "Al 2p shift, eV": {"HSE06": 0.05, "r²SCAN": 0.01, "PBEsol": 0.04}, "parts_of_PBEsol's_shift_eV": {"initial_state": 0.06, "final_state": -0.02}}, {"atom": "In28", "place": "1.0 Å into the amorphous InGaZnO₄ from interface 2", "bonds_angstrom": {"O114": 2.046, "O76": 2.145, "O77": 2.152, "O94": 2.194, "O214": 2.208}, "iao_charge": 1.26, "In 3d shift, eV": {"HSE06": 0.68, "r²SCAN": 0.67, "PBEsol": 0.64}, "parts_of_PBEsol's_shift_eV": {"initial_state": 0.55, "final_state": 0.09}}, {"atom": "O93", "place": "1.1 Å into the amorphous InGaZnO₄ from interface 2", "bonds_angstrom": {"Ga9": 1.88, "Zn48": 1.988, "In26": 2.132}, "bond_angles_degrees": [98, 119, 132], "iao_charge": -0.95, "O 1s shift, eV": {"HSE06": -0.4, "r²SCAN": -0.37, "PBEsol": -0.37}, "parts_of_PBEsol's_shift_eV": {"initial_state": -0.48, "final_state": 0.11}}], "with_the_defect": [{"charge": "+6", "net_spin_moment_mu_B": 0, "Fermi levels at which our DFT code's HSE06 has it lowest of the charges that stayed at the defect, in eV over the valence edge of amorphous InGaZnO₄ where that layer comes nearest, in a gap of 2.62 eV": [0.0], "place": "0.9 Å into the amorphous InGaZnO₄ from interface 2", "new_bonds_angstrom": {"Ga1–O265": 2.23, "Ga20–O91": 1.94, "In21–O72": 2.29, "In26–O87": 2.16, "In26–S271": 2.57, "In28–O93": 2.43, "In28–O99": 2.16, "In37–O218": 2.35, "In39–O117": 2.22, "Zn42–O195": 2.26, "Zn48–O67": 1.98, "Zn49–O88": 2.15, "Zn55–O65": 2.28, "O73–Al181": 2.04, "O76–S271": 1.48, "O86–Al185": 2.12, "O89–S271": 1.5, "O93–Al177": 1.87, "O93–S271": 1.54, "O124–Al155": 1.96, "Al160–O217": 1.93, "Al160–O236": 1.95, "Al187–O249": 1.87}, "broken_bonds_angstrom": {"Ga5–O89": 2.89, "Ga9–O93": 4.12, "Ga17–O131": 2.91, "Ga20–O76": 3.87, "In22–O65": 3.27, "In26–O76": 3.27, "In26–O93": 3.16, "In28–O76": 3.38, "In35–O91": 3.02, "In37–O100": 3.09, "In39–O72": 3.2, "Zn42–O87": 2.42, "Zn46–O92": 3.47, "Zn48–O93": 4.26, "O89–Al143": 4.07, "O89–Al160": 4.09, "O97–Al187": 2.73, "O99–Al152": 3.03, "O124–Al190": 2.73, "Al150–O236": 2.61, "Al165–O222": 3.02}, "atoms_with_a_hole": [{"atom": "S271", "which": "added", "place": "0.9 Å into the amorphous InGaZnO₄ from interface 2", "bonds_angstrom": {"O76": 1.479, "O89": 1.504, "O93": 1.536, "In26": 2.572}, "iao_charge": 1.86, "S 2p₃/₂ binding energy from the valence edge of amorphous InGaZnO₄, eV": {"HSE06": 167.49, "r²SCAN": 168.0, "PBEsol": 167.79}}, {"atom": "Al177", "which": "3.0 Å from the defect's centre", "place": "1.9 Å into the amorphous Al₂O₃ from interface 2", "bonds_angstrom": {"O222": 1.683, "O194": 1.724, "O267": 1.806, "O93": 1.872}, "iao_charge": 1.34, "Al 2p shift, eV": {"HSE06": 1.74, "r²SCAN": 1.65, "PBEsol": 1.61}, "parts_of_PBEsol's_shift_eV": {"initial_state": 1.64, "final_state": -0.03}, "change_eV": {"HSE06": 1.69, "r²SCAN": 1.64, "PBEsol": 1.57}, "parts_of_PBEsol's_change_eV": {"initial_state": 1.57, "final_state": 0.0}}, {"atom": "In28", "which": "3.5 Å from the defect's centre", "place": "0.5 Å into the amorphous InGaZnO₄ from interface 2", "bonds_angstrom": {"O114": 2.037, "O77": 2.069, "O94": 2.127, "O99": 2.157, "O93": 2.427}, "iao_charge": 1.26, "In 3d shift, eV": {"HSE06": 1.77, "r²SCAN": 1.68, "PBEsol": 1.65}, "parts_of_PBEsol's_shift_eV": {"initial_state": 1.61, "final_state": 0.04}, "change_eV": {"HSE06": 1.08, "r²SCAN": 1.01, "PBEsol": 1.01}, "parts_of_PBEsol's_change_eV": {"initial_state": 1.06, "final_state": -0.05}}, {"atom": "O93", "which": "bonded to the added S", "place": "at interface 2", "bonds_angstrom": {"S271": 1.536, "Al177": 1.872, "In28": 2.427}, "bond_angles_degrees": [107, 125, 126], "iao_charge": -0.81, "O 1s shift, eV": {"HSE06": 3.71, "r²SCAN": 3.58, "PBEsol": 3.35}, "parts_of_PBEsol's_shift_eV": {"initial_state": 3.84, "final_state": -0.49}, "change_eV": {"HSE06": 4.59, "r²SCAN": 4.5, "PBEsol": 4.24}, "parts_of_PBEsol's_change_eV": {"initial_state": 3.49, "final_state": 0.75}}], "near_atoms_angstrom": {"S271": [0.0, 0.0, 0.0], "O76": [-0.53, 0.62, 1.24], "O89": [-1.05, -0.91, -0.59], "O93": [0.21, 1.17, -0.97], "In26": [2.48, -0.43, 0.52], "Zn48": [-1.0, -0.67, 2.67], "Al177": [0.1, 1.03, -2.84], "Ga9": [-0.7, -2.85, -0.91], "O128": [0.11, -3.15, 0.62], "O222": [1.17, -0.23, -3.14], "O194": [0.76, -2.89], "O80": [3.15, 1.4, -0.01], "O114": [-1.91, 2.8, -0.84], "O69": [2.97, -1.37], "In28": [-0.05, 3.52, -0.43], "O135": [-3.53, 0.61, -0.35], "Al181": [-2.84, 1.45, -1.74]}, "PBEsol's initial-state changes of the near atoms' lines, with no hole, eV": {"O76 1s": 2.19, "O89 1s": 2.59, "O93 1s": 3.49, "In26 3d": 1.57, "Zn48 2p": 1.5, "Al177 2p": 1.57, "Ga9 2p": 1.63, "O128 1s": 1.53, "O222 1s": 0.8, "O80 1s": 1.6, "O114 1s": 1.04, "O69 1s": 1.28, "In28 3d": 1.06, "O135 1s": 1.36, "Al181 2p": 1.55}}, {"charge": "+2", "net_spin_moment_mu_B": 0, "place": "0.7 Å into the amorphous InGaZnO₄ from interface 2", "new_bonds_angstrom": {"Ga9–S271": 2.65, "In21–O72": 2.35, "In26–O87": 2.28, "In26–S271": 2.43, "In28–O93": 2.15, "In37–O218": 2.37, "In39–O117": 2.21, "Zn48–S271": 2.57, "O86–Al185": 2.28, "O93–Al177": 1.84, "O93–S271": 1.71, "Al170–O222": 2.24, "Al187–O249": 1.85}, "broken_bonds_angstrom": {"Ga9–O93": 4.04, "In22–O65": 3.05, "In26–O76": 3.1, "In26–O93": 2.87, "In37–O100": 3.24, "In39–O72": 3.23, "Zn46–O92": 2.75, "Zn48–O93": 3.61, "O97–Al187": 2.73, "Al165–O222": 2.99}, "atoms_with_a_hole": [{"atom": "S271", "which": "added", "place": "0.7 Å into the amorphous InGaZnO₄ from interface 2", "bonds_angstrom": {"O93": 1.714, "In26": 2.431, "Zn48": 2.569, "Ga9": 2.655}, "iao_charge": 0.15, "S 2p₃/₂ binding energy from the valence edge of amorphous InGaZnO₄, eV": {"HSE06": 161.62, "r²SCAN": 162.22, "PBEsol": 162.43}}, {"atom": "Al177", "which": "3.0 Å from the defect's centre", "place": "1.9 Å into the amorphous Al₂O₃ from interface 2", "bonds_angstrom": {"O222": 1.701, "O194": 1.778, "O267": 1.778, "O93": 1.843}, "iao_charge": 1.34, "Al 2p shift, eV": {"HSE06": 0.67, "r²SCAN": 0.61, "PBEsol": 0.59}, "parts_of_PBEsol's_shift_eV": {"initial_state": 0.68, "final_state": -0.09}, "change_eV": {"HSE06": 0.62, "r²SCAN": 0.6, "PBEsol": 0.55}, "parts_of_PBEsol's_change_eV": {"initial_state": 0.62, "final_state": -0.07}}, {"atom": "In28", "which": "3.3 Å from the defect's centre", "place": "1.3 Å into the amorphous InGaZnO₄ from interface 2", "bonds_angstrom": {"O114": 2.063, "O76": 2.094, "O77": 2.095, "O93": 2.154, "O94": 2.219}, "iao_charge": 1.24, "In 3d shift, eV": {"HSE06": 0.93, "r²SCAN": 0.9, "PBEsol": 0.85}, "parts_of_PBEsol's_shift_eV": {"initial_state": 0.8, "final_state": 0.05}, "change_eV": {"HSE06": 0.25, "r²SCAN": 0.23, "PBEsol": 0.21}, "parts_of_PBEsol's_change_eV": {"initial_state": 0.25, "final_state": -0.04}}, {"atom": "O93", "which": "bonded to the added S", "place": "at interface 2", "bonds_angstrom": {"S271": 1.714, "Al177": 1.843, "In28": 2.154}, "bond_angles_degrees": [112, 116, 128], "iao_charge": -0.76, "O 1s shift, eV": {"HSE06": 1.67, "r²SCAN": 1.56, "PBEsol": 1.42}, "parts_of_PBEsol's_shift_eV": {"initial_state": 2.38, "final_state": -0.96}, "change_eV": {"HSE06": 2.55, "r²SCAN": 2.47, "PBEsol": 2.32}, "parts_of_PBEsol's_change_eV": {"initial_state": 2.03, "final_state": 0.29}}], "near_atoms_angstrom": {"S271": [0.0, 0.0, 0.0], "O93": [0.27, 1.53, -0.73], "In26": [2.33, 0.12, 0.67], "O128": [-0.15, -2.43, 0.76], "Zn48": [-0.79, 0.16, 2.44], "Ga9": [-0.99, -2.31, -0.84], "O76": [0.23, 1.88, 2.13], "Al177": [0.07, 1.46, -2.56], "O222": [1.09, 0.15, -2.91], "O89": [-2.55, -1.29, -1.28], "O194": [-1.68, 1.15, -2.42], "O97": [0.04, -2.2, -2.38], "In28": [0.09, 3.25, 0.55], "O69": [3.0, -0.93, -1.05], "Al170": [1.83, -1.8, -2.1], "Ga5": [-3.46, -0.62, 0.37], "Zn51": [1.74, -3.01, 0.71]}, "PBEsol's initial-state changes of the near atoms' lines, with no hole, eV": {"O93 1s": 2.03, "In26 3d": 0.73, "O128 1s": 1.08, "Zn48 2p": 0.56, "Ga9 2p": 0.51, "O76 1s": -0.15, "Al177 2p": 0.62, "O222 1s": 0.0, "O89 1s": 0.48, "O194 1s": 0.54, "O97 1s": -0.22, "In28 3d": 0.25, "O69 1s": 0.38, "Al170 2p": 0.41, "Ga5 2p": 0.44, "Zn51 2p": 0.31}}, {"charge": "0", "net_spin_moment_mu_B": 0, "Fermi levels at which our DFT code's HSE06 has it lowest of the charges that stayed at the defect, in eV over the valence edge of amorphous InGaZnO₄ where that layer comes nearest, in a gap of 2.62 eV": [2.54, 2.62], "place": "0.3 Å into the amorphous Al₂O₃ from interface 2", "new_bonds_angstrom": {"Ga5–O93": 1.89, "In21–O72": 2.34, "In26–O87": 2.3, "In26–S271": 2.47, "In28–S271": 2.46, "In37–O218": 2.38, "In39–O117": 2.24, "O86–Al185": 2.21, "O139–Al141": 2.11, "Al148–S271": 2.43, "Al177–S271": 2.21, "Al187–O249": 1.93}, "broken_bonds_angstrom": {"Ga5–O89": 2.43, "In22–O65": 3.03, "In26–O93": 3.69, "In35–O91": 2.79, "In37–O100": 3.12, "In39–O72": 3.23, "O97–Al187": 2.71}, "atoms_with_a_hole": [{"atom": "S271", "which": "added", "place": "0.3 Å into the amorphous Al₂O₃ from interface 2", "bonds_angstrom": {"Al177": 2.211, "Al148": 2.429, "In28": 2.464, "In26": 2.47}, "iao_charge": -0.33, "S 2p₃/₂ binding energy on a scale that puts the mean O 1s line of the amorphous Al₂O₃ at 531 eV, eV": {"HSE06": 162.11, "r²SCAN": 161.95, "PBEsol": 162.01}}, {"atom": "Al177", "which": "bonded to the added S", "place": "2.2 Å into the amorphous Al₂O₃ from interface 2", "bonds_angstrom": {"O222": 1.683, "O194": 1.743, "O267": 1.744, "S271": 2.211}, "iao_charge": 1.25, "Al 2p shift, eV": {"HSE06": -0.18, "r²SCAN": -0.24, "PBEsol": -0.18}, "parts_of_PBEsol's_shift_eV": {"initial_state": 0.07, "final_state": -0.25}, "change_eV": {"HSE06": -0.24, "r²SCAN": -0.25, "PBEsol": -0.23}, "parts_of_PBEsol's_change_eV": {"initial_state": 0.0, "final_state": -0.23}}, {"atom": "In28", "which": "bonded to the added S", "place": "1.2 Å into the amorphous InGaZnO₄ from interface 2", "bonds_angstrom": {"O114": 2.071, "O77": 2.103, "O76": 2.211, "O94": 2.313, "S271": 2.464}, "iao_charge": 1.14, "In 3d shift, eV": {"HSE06": 0.6, "r²SCAN": 0.59, "PBEsol": 0.55}, "parts_of_PBEsol's_shift_eV": {"initial_state": 0.63, "final_state": -0.08}, "change_eV": {"HSE06": -0.08, "r²SCAN": -0.08, "PBEsol": -0.09}, "parts_of_PBEsol's_change_eV": {"initial_state": 0.09, "final_state": -0.18}}, {"atom": "O93", "which": "3.2 Å from the defect's centre", "place": "1.1 Å into the amorphous InGaZnO₄ from interface 2", "bonds_angstrom": {"Ga9": 1.88, "Ga5": 1.889, "Zn48": 1.944}, "bond_angles_degrees": [102, 105, 126], "iao_charge": -0.94, "O 1s shift, eV": {"HSE06": -0.58, "r²SCAN": -0.54, "PBEsol": -0.47}, "parts_of_PBEsol's_shift_eV": {"initial_state": -0.75, "final_state": 0.28}, "change_eV": {"HSE06": -0.18, "r²SCAN": -0.18, "PBEsol": -0.1}, "parts_of_PBEsol's_change_eV": {"initial_state": -0.27, "final_state": 0.17}}], "near_atoms_angstrom": {"S271": [0.0, 0.0, 0.0], "Al177": [-1.08, 0.18, -1.92], "Al148": [2.06, 1.23, -0.39], "In28": [-0.79, 1.79, 1.49], "In26": [1.3, -1.09, 1.8], "O94": [1.13, 2.6, 0.48], "O80": [2.48, 0.55, 1.39], "O222": [-0.47, -1.25, -2.58], "O76": [-0.42, 0.18, 2.95], "O69": [1.98, -2.29, 0.07], "O194": [-2.72, -0.08, -1.38], "O197": [1.63, 1.61, -2.12], "O93": [-2.29, -1.84, 1.37], "O267": [1.82, -2.51], "O114": [2.29, 0.47], "Al170": [0.96, -3.33, -0.96], "O97": [-0.83, -3.37, -1.13]}, "PBEsol's initial-state changes of the near atoms' lines, with no hole, eV": {"Al177 2p": 0.0, "Al148 2p": 0.11, "In28 3d": 0.09, "In26 3d": 0.53, "O94 1s": -0.18, "O80 1s": 0.17, "O222 1s": -0.31, "O76 1s": -0.05, "O69 1s": 0.14, "O194 1s": -0.01, "O197 1s": 0.05, "O93 1s": -0.27, "O267 1s": 0.17, "O114 1s": -0.02, "Al170 2p": -0.2, "O97 1s": -0.91}}], "agreement_of_the_functionals_on_the_changes": {"margin": 0.1, "all methods": {"on_each_atom's_sign": {"agree": 7, "disagree": 0, "too_close_to_tell": 2}, "on_each_pair's_order": {"agree": 34, "disagree": 0, "too_close_to_tell": 2}}, "r²SCAN against HSE06": {"on_each_atom's_sign": {"agree": 8, "disagree": 0, "too_close_to_tell": 1}, "on_each_pair's_order": {"agree": 34, "disagree": 0, "too_close_to_tell": 2}, "mean_difference": -0.0378, "mean_absolute_difference_as_percent_of_the_mean_size": 3.0, "mean_absolute_difference_in_changes_between_atoms_as_percent_of_their_mean_size": 2.4}, "PBEsol against HSE06": {"on_each_atom's_sign": {"agree": 7, "disagree": 0, "too_close_to_tell": 2}, "on_each_pair's_order": {"agree": 34, "disagree": 0, "too_close_to_tell": 2}, "mean_difference": -0.0889, "mean_absolute_difference_as_percent_of_the_mean_size": 8.7, "mean_absolute_difference_in_changes_between_atoms_as_percent_of_their_mean_size": 8.4}}, "median minutes for one hole on 32 CPUs, with each functional starting from the last one's orbitals": {"PBEsol": 5.8, "r²SCAN": 5.3, "HSE06": 57.8}, "run_times": ["single points of the ground state in VASP, in PBEsol, then r²SCAN, then HSE06, 4 runs (270 atoms): 4,589 to 6,063 s each on 32 vCPUs (AMD EPYC, Intel Xeon).", "single points with a core hole in VASP, in PBEsol, then r²SCAN, then HSE06, 27 runs (270 atoms): 2,883 to 8,145 s each on 32 vCPUs (AMD EPYC, Intel Xeon).", "single points with a core hole and no empty bands in VASP, from PBEsol's ground state, in PBEsol (270 atoms): 874 s on 32 vCPUs (AMD EPYC)."]}